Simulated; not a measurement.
{"material": "amorphous P₀.₉Hf₀.₁O₂.₄₅ on 4H-SiC", "family": "amorphous insulators on GaN and silicon carbide", "design": {"channel": "4H-SiC", "host": "P", "guest": "Hf", "share": 0.1, "nitrogen": 0}, "what": "one periodic stack of amorphous P₀.₉Hf₀.₁O₂.₄₅ and 4H-SiC(0001), with two interfaces", "formula": "Hf3C120H24O83P26Si120", "method": "Quenched from the melt with the learned potential PET-MAD, and partly relaxed in r²SCAN with the channel's inner planes held. The barriers use this stack's line-up, HSE06 edges for the channel, and dielectric-dependent PBE0 edges for the vibrating glass. The channel is two mirrored halves, whose backs are capped with hydrogen and face each other across a gap.", "check_against_measurements": {"summary": "Barriers for holes were compared with 18 photoemission values from three groups, mostly of simple oxides on GaN. A change of insulator within one group's values was 0.63 eV off, against 1.03 eV for predicting no change, but among the metal oxides alone it was hardly better than predicting no change. Barriers for electrons failed the same check (1.6 eV off, no better than no change), and oxynitrides, the interface's own dipole and the other properties are unchecked.", "properties": {"barrier for holes": {"bar": "missed, with an error in a change of 0.63 eV, where 0.5 was allowed and predicting no change gives 1.03", "least_change_taken_as_resolved": "0.65 eV"}}, "failed": {"barrier for electrons": "an error in a change of 1.63 eV, against a bar of 0.50 and 1.60 for predicting no change"}}, "known_limit": "Against 12 measured cases on GaN and SiC, ten of this method's conduction edges were within about 0.8 eV, as often high as low. MgO's was about 3 eV too low, and that of an oxide of Al and Ti 1.5 eV too high. So a change in the barrier for electrons between insulators was no better than predicting none.", "caveats": ["By our own rule, a cell is partly crystallised if its cations' strongest Bragg peak is over half a perfect crystal's. Glassy ones have 0.15 to 0.4 of it, and some lie between.", "The hybrid's gaps of these glasses can miss those of real films by about 2 eV either way. Silica's is 9.9 eV against a measured 8.9 (Afanas'ev and Stesmans, 2000), and MgO's barriers on GaN are 2.3 eV for holes and 0.1 for electrons, against a measured 1.2 and 2.8 (Supardan and colleagues, 2019)."], "quench_ps": 13.8, "partly_crystallised": false, "strongest_bragg_peak_of_the_cations": 0.238, "barriers_ev": {"electrons": 6.179, "holes": -0.159}, "r2scan_gap_at_one_k_point_ev": 0.053, "largest_force_left_ev_angstrom": 0.16, "structure_from_learned_potential": {"lattice_angstrom": [[9.228, 5.328, 0.0], [-9.228, 5.328, 0.0], [0.0, 0.0, 48.905]], "sites_fractional": [["Si", 0.9976, 0.4997, 0.5581], ["Si", 0.1703, 0.835, 0.5581], ["Si", 0.9983, 0.0006, 0.5592], ["Si", 0.1657, 0.3355, 0.5611], ["Si", 0.3345, 0.6733, 0.5615], ["Si", 0.331, 0.1603, 0.5614], ["Si", 0.4992, 0.4972, 0.5607], ["Si", 0.6683, 0.8338, 0.5593], ["Si", 0.4981, 0.9996, 0.5577], ["Si", 0.6671, 0.3346, 0.5597], ["Si", 0.8338, 0.6721, 0.5596], ["Si", 0.833, 0.1717, 0.5597], ["C", 0.1664, 0.6653, 0.5474], ["C", 0.3334, 0.9998, 0.5455], ["C", 0.1663, 0.1684, 0.5488], ["C", 0.3333, 0.5036, 0.5495], ["C", 0.5015, 0.8329, 0.5474], ["C", 0.4987, 0.3305, 0.5483], ["C", 0.6654, 0.6661, 0.5473], ["C", 0.8325, 0.0036, 0.5475], ["C", 0.666, 0.1678, 0.5473], ["C", 0.8318, 0.5037, 0.5474], ["C", 0.0021, 0.8354, 0.5473], ["C", 0.0004, 0.3339, 0.5469], ["Si", 0.167, 0.6661, 0.5085], ["Si", 0.3333, 0.0004, 0.5079], ["Si", 0.1666, 0.1671, 0.5092], ["Si", 0.3332, 0.501, 0.5094], ["Si", 0.5001, 0.8325, 0.5085], ["Si", 0.4998, 0.3325, 0.5091], ["Si", 0.666, 0.6661, 0.5086], ["Si", 0.8331, 0.0011, 0.5085], ["Si", 0.6663, 0.1669, 0.5084], ["Si", 0.8326, 0.501, 0.5084], ["Si", 0.0005, 0.8337, 0.5084], ["Si", 0.0004, 0.333, 0.5084], ["C", 0.1667, 0.5, 0.4961], ["C", 0.3333, 0.8333, 0.4961], ["C", 0.1667, 1.0, 0.4961], ["C", 0.3333, 0.3333, 0.4961], ["C", 0.5, 0.6667, 0.4961], ["C", 0.5, 0.1667, 0.4961], ["C", 0.6667, 0.5, 0.4961], ["C", 0.8333, 0.8333, 0.4961], ["C", 0.6667, 1.0, 0.4961], ["C", 0.8333, 0.3333, 0.4961], ["C", 0.0, 0.6667, 0.4961], ["C", 0.0, 0.1667, 0.4961], ["Si", 0.1667, 0.5, 0.4574], ["Si", 0.3333, 0.8333, 0.4574], ["Si", 0.1667, 1.0, 0.4574], ["Si", 0.3333, 0.3333, 0.4574], ["Si", 0.5, 0.6667, 0.4574], ["Si", 0.5, 0.1667, 0.4574], ["Si", 0.6667, 0.5, 0.4574], ["Si", 0.8333, 0.8333, 0.4574], ["Si", 0.6667, 1.0, 0.4574], ["Si", 0.8333, 0.3333, 0.4574], ["Si", 0.0, 0.6667, 0.4574], ["Si", 0.0, 0.1667, 0.4574], ["C", 0.1667, 0.6667, 0.4445], ["C", 0.3333, 0.0, 0.4445], ["C", 0.1667, 0.1667, 0.4445], ["C", 0.3333, 0.5, 0.4445], ["C", 0.5, 0.8333, 0.4445], ["C", 0.5, 0.3333, 0.4445], ["C", 0.6667, 0.6667, 0.4445], ["C", 0.8333, 0.0, 0.4445], ["C", 0.6667, 0.1667, 0.4445], ["C", 0.8333, 0.5, 0.4445], ["C", 0.0, 0.8333, 0.4445], ["C", 0.0, 0.3333, 0.4445], ["Si", 0.1667, 0.6667, 0.4059], ["Si", 0.3333, 0.0, 0.4059], ["Si", 0.1667, 0.1667, 0.4059], ["Si", 0.3333, 0.5, 0.4059], ["Si", 0.5, 0.8333, 0.4059], ["Si", 0.5, 0.3333, 0.4059], ["Si", 0.6667, 0.6667, 0.4059], ["Si", 0.8333, 0.0, 0.4059], ["Si", 0.6667, 0.1667, 0.4059], ["Si", 0.8333, 0.5, 0.4059], ["Si", 0.0, 0.8333, 0.4059], ["Si", 0.0, 0.3333, 0.4059], ["C", 1.0, 0.5, 0.3931], ["C", 0.1667, 0.8333, 0.3931], ["C", 0.0, 0.0, 0.3931], ["C", 0.1667, 0.3333, 0.3931], ["C", 0.3333, 0.6667, 0.3931], ["C", 0.3333, 0.1667, 0.3931], ["C", 0.5, 0.5, 0.3931], ["C", 0.6667, 0.8333, 0.3931], ["C", 0.5, 1.0, 0.3931], ["C", 0.6667, 0.3333, 0.3931], ["C", 0.8333, 0.6667, 0.3931], ["C", 0.8333, 0.1667, 0.3931], ["Si", 1.0, 0.5, 0.3544], ["Si", 0.1667, 0.8333, 0.3544], ["Si", 0.0, 0.0, 0.3544], ["Si", 0.1667, 0.3333, 0.3544], ["Si", 0.3333, 0.6667, 0.3544], ["Si", 0.3333, 0.1667, 0.3544], ["Si", 0.5, 0.5, 0.3544], ["Si", 0.6667, 0.8333, 0.3544], ["Si", 0.5, 1.0, 0.3544], ["Si", 0.6667, 0.3333, 0.3544], ["Si", 0.8333, 0.6667, 0.3544], ["Si", 0.8333, 0.1667, 0.3544], ["C", 0.1667, 0.6667, 0.3415], ["C", 0.3333, 0.0, 0.3415], ["C", 0.1667, 0.1667, 0.3415], ["C", 0.3333, 0.5, 0.3415], ["C", 0.5, 0.8333, 0.3415], ["C", 0.5, 0.3333, 0.3415], ["C", 0.6667, 0.6667, 0.3415], ["C", 0.8333, 0.0, 0.3415], ["C", 0.6667, 0.1667, 0.3415], ["C", 0.8333, 0.5, 0.3415], ["C", 0.0, 0.8333, 0.3415], ["C", 0.0, 0.3333, 0.3415], ["H", 0.1667, 0.6667, 0.3196], ["H", 0.3333, 0.0, 0.3196], ["H", 0.1667, 0.1667, 0.3196], ["H", 0.3333, 0.5, 0.3196], ["H", 0.5, 0.8333, 0.3196], ["H", 0.5, 0.3333, 0.3196], ["H", 0.6667, 0.6667, 0.3196], ["H", 0.8333, 0.0, 0.3196], ["H", 0.6667, 0.1667, 0.3196], ["H", 0.8333, 0.5, 0.3196], ["H", 0.0, 0.8333, 0.3196], ["H", 0.0, 0.3333, 0.3196], ["Si", 0.9933, 0.4963, 0.0003], ["Si", 0.1718, 0.8379, 0.0008], ["Si", 0.0013, 0.0001, 0.0009], ["Si", 0.1667, 0.334, 0.0004], ["Si", 0.3246, 0.6552, 0.9981], ["Si", 0.3346, 0.1635, 0.0006], ["Si", 0.5045, 0.5058, 0.0001], ["Si", 0.6732, 0.8363, 0.0012], ["Si", 0.4962, 0.0001, 0.0003], ["Si", 0.6673, 0.3326, 0.0009], ["Si", 0.8357, 0.6697, 0.002], ["Si", 0.8329, 0.1721, 0.0006], ["C", 0.164, 0.665, 0.0114], ["C", 0.3344, 0.0004, 0.0148], ["C", 0.1674, 0.1667, 0.0117], ["C", 0.3347, 0.4987, 0.0127], ["C", 0.4978, 0.8292, 0.0096], ["C", 0.5003, 0.335, 0.0115], ["C", 0.6692, 0.6692, 0.0138], ["C", 0.8364, 0.0056, 0.0128], ["C", 0.6642, 0.1647, 0.0134], ["C", 0.8316, 0.5014, 0.0134], ["C", 0.0031, 0.8353, 0.0134], ["C", 0.0011, 0.3349, 0.0133], ["Si", 0.1662, 0.6662, 0.0512], ["Si", 0.3336, 0.0003, 0.0524], ["Si", 0.1666, 0.1665, 0.0515], ["Si", 0.3336, 0.5001, 0.0516], ["Si", 0.4991, 0.8321, 0.0508], ["Si", 0.5, 0.3336, 0.0513], ["Si", 0.6668, 0.6668, 0.0522], ["Si", 0.8341, 0.0015, 0.0518], ["Si", 0.6659, 0.1661, 0.0519], ["Si", 0.8331, 0.5003, 0.052], ["Si", 0.0009, 0.8338, 0.0521], ["Si", 0.0003, 0.3337, 0.0518], ["C", 0.1667, 0.5, 0.0642], ["C", 0.3333, 0.8333, 0.0642], ["C", 0.1667, 1.0, 0.0642], ["C", 0.3333, 0.3333, 0.0642], ["C", 0.5, 0.6667, 0.0642], ["C", 0.5, 0.1667, 0.0642], ["C", 0.6667, 0.5, 0.0642], ["C", 0.8333, 0.8333, 0.0642], ["C", 0.6667, 1.0, 0.0642], ["C", 0.8333, 0.3333, 0.0642], ["C", 0.0, 0.6667, 0.0642], ["C", 0.0, 0.1667, 0.0642], ["Si", 0.1667, 0.5, 0.103], ["Si", 0.3333, 0.8333, 0.103], ["Si", 0.1667, 1.0, 0.103], ["Si", 0.3333, 0.3333, 0.103], ["Si", 0.5, 0.6667, 0.103], ["Si", 0.5, 0.1667, 0.103], ["Si", 0.6667, 0.5, 0.103], ["Si", 0.8333, 0.8333, 0.103], ["Si", 0.6667, 1.0, 0.103], ["Si", 0.8333, 0.3333, 0.103], ["Si", 0.0, 0.6667, 0.103], ["Si", 0.0, 0.1667, 0.103], ["C", 0.1667, 0.6667, 0.1159], ["C", 0.3333, 0.0, 0.1159], ["C", 0.1667, 0.1667, 0.1159], ["C", 0.3333, 0.5, 0.1159], ["C", 0.5, 0.8333, 0.1159], ["C", 0.5, 0.3333, 0.1159], ["C", 0.6667, 0.6667, 0.1159], ["C", 0.8333, 0.0, 0.1159], ["C", 0.6667, 0.1667, 0.1159], ["C", 0.8333, 0.5, 0.1159], ["C", 0.0, 0.8333, 0.1159], ["C", 0.0, 0.3333, 0.1159], ["Si", 0.1667, 0.6667, 0.1545], ["Si", 0.3333, 0.0, 0.1545], ["Si", 0.1667, 0.1667, 0.1545], ["Si", 0.3333, 0.5, 0.1545], ["Si", 0.5, 0.8333, 0.1545], ["Si", 0.5, 0.3333, 0.1545], ["Si", 0.6667, 0.6667, 0.1545], ["Si", 0.8333, 0.0, 0.1545], ["Si", 0.6667, 0.1667, 0.1545], ["Si", 0.8333, 0.5, 0.1545], ["Si", 0.0, 0.8333, 0.1545], ["Si", 0.0, 0.3333, 0.1545], ["C", 1.0, 0.5, 0.1672], ["C", 0.1667, 0.8333, 0.1672], ["C", 0.0, 0.0, 0.1672], ["C", 0.1667, 0.3333, 0.1672], ["C", 0.3333, 0.6667, 0.1672], ["C", 0.3333, 0.1667, 0.1672], ["C", 0.5, 0.5, 0.1672], ["C", 0.6667, 0.8333, 0.1672], ["C", 0.5, 1.0, 0.1672], ["C", 0.6667, 0.3333, 0.1672], ["C", 0.8333, 0.6667, 0.1672], ["C", 0.8333, 0.1667, 0.1672], ["Si", 1.0, 0.5, 0.2059], ["Si", 0.1667, 0.8333, 0.2059], ["Si", 0.0, 0.0, 0.2059], ["Si", 0.1667, 0.3333, 0.2059], ["Si", 0.3333, 0.6667, 0.2059], ["Si", 0.3333, 0.1667, 0.2059], ["Si", 0.5, 0.5, 0.2059], ["Si", 0.6667, 0.8333, 0.2059], ["Si", 0.5, 1.0, 0.2059], ["Si", 0.6667, 0.3333, 0.2059], ["Si", 0.8333, 0.6667, 0.2059], ["Si", 0.8333, 0.1667, 0.2059], ["C", 0.1667, 0.6667, 0.2188], ["C", 0.3333, 0.0, 0.2188], ["C", 0.1667, 0.1667, 0.2188], ["C", 0.3333, 0.5, 0.2188], ["C", 0.5, 0.8333, 0.2188], ["C", 0.5, 0.3333, 0.2188], ["C", 0.6667, 0.6667, 0.2188], ["C", 0.8333, 0.0, 0.2188], ["C", 0.6667, 0.1667, 0.2188], ["C", 0.8333, 0.5, 0.2188], ["C", 0.0, 0.8333, 0.2188], ["C", 0.0, 0.3333, 0.2188], ["H", 0.1667, 0.6667, 0.2407], ["H", 0.3333, 0.0, 0.2407], ["H", 0.1667, 0.1667, 0.2407], ["H", 0.3333, 0.5, 0.2407], ["H", 0.5, 0.8333, 0.2407], ["H", 0.5, 0.3333, 0.2407], ["H", 0.6667, 0.6667, 0.2407], ["H", 0.8333, 0.0, 0.2407], ["H", 0.6667, 0.1667, 0.2407], ["H", 0.8333, 0.5, 0.2407], ["H", 0.0, 0.8333, 0.2407], ["H", 0.0, 0.3333, 0.2407], ["O", 0.1666, 0.3384, 0.9667], ["O", 0.2335, 0.981, 0.724], ["O", 0.6978, 0.3383, 0.5938], ["O", 0.6931, 0.8342, 0.5934], ["P", 0.8481, 0.8352, 0.9558], ["O", 0.4966, 0.484, 0.5932], ["O", 0.1042, 0.6076, 0.6373], ["O", 0.009, 0.9599, 0.8236], ["P", 0.8218, 0.3301, 0.9527], ["P", 0.0234, 0.4748, 0.6533], ["P", 0.0155, 0.0574, 0.8476], ["O", 0.2621, 0.4157, 0.8404], ["O", 0.7748, 0.7784, 0.7776], ["Hf", 0.9111, 0.0492, 0.709], ["P", 0.4946, 0.469, 0.6262], ["O", 0.8444, 0.6481, 0.89], ["O", 0.5313, 0.811, 0.6556], ["O", 0.3442, 0.9141, 0.6333], ["O", 0.9929, 0.4854, 0.779], ["O", 0.6721, 0.7555, 0.8848], ["O", 0.3419, 0.4716, 0.6308], ["O", 0.7213, 0.8462, 0.9683], ["O", 0.5862, 0.8604, 0.848], ["O", 0.5985, 0.2599, 0.6714], ["P", 0.8307, 0.8376, 0.6056], ["O", 0.8098, 0.3248, 0.9235], ["O", 0.3512, 0.2617, 0.8133], ["O", 0.6192, 0.5676, 0.9198], ["O", 0.9709, 0.4765, 0.5915], ["O", 0.4699, 0.0029, 0.9669], ["O", 0.1907, 0.1874, 0.7072], ["O", 0.2698, 0.2776, 0.7558], ["P", 0.3416, 0.3925, 0.8087], ["O", 0.8338, 0.2039, 0.5939], ["O", 0.0784, 0.3582, 0.643], ["O", 0.0409, 0.4431, 0.8289], ["O", 0.4786, 0.9798, 0.5911], ["O", 0.9265, 0.5945, 0.819], ["O", 0.5422, 0.9523, 0.6988], ["P", 0.1151, 0.3524, 0.8259], ["O", 0.4404, 0.2399, 0.714], ["O", 0.9149, 0.7211, 0.6693], ["P", 0.5908, 0.2872, 0.7003], ["P", 0.6669, 0.5239, 0.737], ["O", 0.8384, 0.8256, 0.9249], ["O", 0.6432, 0.2017, 0.7198], ["O", 0.8085, 0.676, 0.7329], ["O", 0.4475, 0.6893, 0.7025], ["O", 0.0038, 0.1927, 0.8344], ["O", 0.6875, 0.3306, 0.9677], ["O", 0.9871, 0.4475, 0.6819], ["O", 0.7379, 0.7361, 0.8365], ["O", 0.5271, 0.5312, 0.9668], ["O", 0.1974, 0.8647, 0.9674], ["P", 0.6841, 0.0863, 0.7108], ["O", 0.9652, 0.974, 0.5926], ["O", 0.1956, 0.8341, 0.5914], ["O", 0.6829, 0.4487, 0.7099], ["P", 0.8863, 0.801, 0.7552], ["O", 0.9861, 0.9727, 0.9661], ["Hf", 0.8906, 0.7566, 0.8092], ["P", 0.2837, 0.1056, 0.7063], ["O", 0.8283, 0.1966, 0.9672], ["O", 0.3191, 0.1312, 0.5932], ["O", 0.0954, 0.9237, 0.6376], ["O", 0.8555, 0.9747, 0.8608], ["O", 0.8441, 0.6974, 0.9676], ["O", 0.1724, 0.1975, 0.6328], ["P", 0.4296, 0.5352, 0.7063], ["O", 0.7855, 0.321, 0.8089], ["O", 0.6542, 0.4516, 0.7627], ["O", 0.1722, 0.3502, 0.7968], ["O", 0.34, 0.7135, 0.5957], ["O", 0.622, 0.5948, 0.6368], ["O", 0.7142, 0.8546, 0.6948], ["P", 0.1881, 0.3404, 0.6261], ["O", 0.0327, 0.2428, 0.7309], ["O", 0.4433, 0.4621, 0.6823], ["O", 0.8529, 0.3632, 0.6355], ["P", 0.5679, 0.8263, 0.6846], ["O", 0.5248, 0.7318, 0.9358], ["P", 0.7481, 0.6916, 0.9016], ["O", 0.1121, 0.4582, 0.9256], ["P", 0.838, 0.3449, 0.6053], ["O", 0.9857, 0.9896, 0.676], ["O", 0.4575, 0.3161, 0.6324], ["O", 0.2846, 0.6067, 0.9655], ["P", 0.9255, 0.4592, 0.8067], ["O", 0.1539, 0.3434, 0.5946], ["P", 0.2165, 0.4684, 0.9454], ["O", 0.8361, 0.7031, 0.5937], ["O", 0.2748, 0.4529, 0.7199], ["O", 0.5397, 0.5562, 0.7303], ["P", 0.9688, 0.865, 0.6581], ["O", 0.3499, 0.4638, 0.9308], ["O", 0.8017, 0.1404, 0.6889], ["O", 0.3282, 0.0027, 0.9235], ["O", 0.2972, 0.0881, 0.6756], ["Hf", 0.298, 0.0979, 0.6355], ["P", 0.333, 0.0017, 0.9528], ["P", 0.1924, 0.2914, 0.7326], ["O", 0.1287, 0.1019, 0.8679], ["P", 0.5072, 0.5883, 0.9379], ["O", 0.4539, 0.5343, 0.799], ["P", 0.3378, 0.8549, 0.6057], ["P", 0.7036, 0.834, 0.8539], ["O", 0.8371, 0.8578, 0.6358], ["O", 0.3325, 0.1374, 0.9673], ["O", 0.0001, 0.7877, 0.7717], ["O", 0.7425, 0.0419, 0.7346], ["O", 0.9565, 0.4676, 0.9673], ["O", 0.9414, 0.9374, 0.7386]]}, "structure_after_r2scan": {"lattice_angstrom": [[9.228, 5.328, 0.0], [-9.228, 5.328, 0.0], [0.0, 0.0, 48.905]], "sites_fractional": [["Si", 0.9982, 0.4993, 0.5584], ["Si", 0.1708, 0.8351, 0.5586], ["Si", 0.9992, 0.0002, 0.5598], ["Si", 0.1669, 0.3352, 0.5617], ["Si", 0.335, 0.6727, 0.5616], ["Si", 0.3318, 0.16, 0.562], ["Si", 0.4991, 0.4961, 0.5614], ["Si", 0.669, 0.8333, 0.5598], ["Si", 0.4984, 0.9993, 0.558], ["Si", 0.6673, 0.3341, 0.5598], ["Si", 0.8342, 0.6715, 0.56], ["Si", 0.8337, 0.1712, 0.5598], ["C", 0.1665, 0.6651, 0.5475], ["C", 0.3339, 0.9997, 0.5456], ["C", 0.1669, 0.1682, 0.549], ["C", 0.334, 0.5032, 0.5496], ["C", 0.5027, 0.8329, 0.5475], ["C", 0.4992, 0.3305, 0.5484], ["C", 0.6652, 0.6652, 0.5476], ["C", 0.8333, 0.0033, 0.5477], ["C", 0.6663, 0.1672, 0.5473], ["C", 0.8325, 0.5036, 0.5474], ["C", 0.0026, 0.8351, 0.5474], ["C", 0.0016, 0.3338, 0.5471], ["Si", 0.1669, 0.6659, 0.5087], ["Si", 0.3333, 0.0004, 0.5081], ["Si", 0.1666, 0.1669, 0.5095], ["Si", 0.3333, 0.5009, 0.5096], ["Si", 0.5004, 0.8324, 0.5087], ["Si", 0.4999, 0.3323, 0.5093], ["Si", 0.6659, 0.6658, 0.5089], ["Si", 0.8332, 0.0011, 0.5088], ["Si", 0.6662, 0.1666, 0.5085], ["Si", 0.8326, 0.5011, 0.5086], ["Si", 0.0008, 0.8337, 0.5087], ["Si", 0.0007, 0.3329, 0.5086], ["C", 0.1667, 0.5, 0.4961], ["C", 0.3333, 0.8333, 0.4961], ["C", 0.1667, 1.0, 0.4961], ["C", 0.3333, 0.3333, 0.4961], ["C", 0.5, 0.6667, 0.4961], ["C", 0.5, 0.1667, 0.4961], ["C", 0.6667, 0.5, 0.4961], ["C", 0.8333, 0.8333, 0.4961], ["C", 0.6667, 1.0, 0.4961], ["C", 0.8333, 0.3333, 0.4961], ["C", 0.0, 0.6667, 0.4961], ["C", 0.0, 0.1667, 0.4961], ["Si", 0.1667, 0.5, 0.4574], ["Si", 0.3333, 0.8333, 0.4574], ["Si", 0.1667, 1.0, 0.4574], ["Si", 0.3333, 0.3333, 0.4574], ["Si", 0.5, 0.6667, 0.4574], ["Si", 0.5, 0.1667, 0.4574], ["Si", 0.6667, 0.5, 0.4574], ["Si", 0.8333, 0.8333, 0.4574], ["Si", 0.6667, 1.0, 0.4574], ["Si", 0.8333, 0.3333, 0.4574], ["Si", 0.0, 0.6667, 0.4574], ["Si", 0.0, 0.1667, 0.4574], ["C", 0.1667, 0.6667, 0.4445], ["C", 0.3333, 0.0, 0.4445], ["C", 0.1667, 0.1667, 0.4445], ["C", 0.3333, 0.5, 0.4445], ["C", 0.5, 0.8333, 0.4445], ["C", 0.5, 0.3333, 0.4445], ["C", 0.6667, 0.6667, 0.4445], ["C", 0.8333, 0.0, 0.4445], ["C", 0.6667, 0.1667, 0.4445], ["C", 0.8333, 0.5, 0.4445], ["C", 0.0, 0.8333, 0.4445], ["C", 0.0, 0.3333, 0.4445], ["Si", 0.1667, 0.6667, 0.4059], ["Si", 0.3333, 0.0, 0.4059], ["Si", 0.1667, 0.1667, 0.4059], ["Si", 0.3333, 0.5, 0.4059], ["Si", 0.5, 0.8333, 0.4059], ["Si", 0.5, 0.3333, 0.4059], ["Si", 0.6667, 0.6667, 0.4059], ["Si", 0.8333, 0.0, 0.4059], ["Si", 0.6667, 0.1667, 0.4059], ["Si", 0.8333, 0.5, 0.4059], ["Si", 0.0, 0.8333, 0.4059], ["Si", 0.0, 0.3333, 0.4059], ["C", 1.0, 0.5, 0.3931], ["C", 0.1667, 0.8333, 0.3931], ["C", 0.0, 0.0, 0.3931], ["C", 0.1667, 0.3333, 0.3931], ["C", 0.3333, 0.6667, 0.3931], ["C", 0.3333, 0.1667, 0.3931], ["C", 0.5, 0.5, 0.3931], ["C", 0.6667, 0.8333, 0.3931], ["C", 0.5, 1.0, 0.3931], ["C", 0.6667, 0.3333, 0.3931], ["C", 0.8333, 0.6667, 0.3931], ["C", 0.8333, 0.1667, 0.3931], ["Si", 1.0, 0.5, 0.3544], ["Si", 0.1667, 0.8333, 0.3544], ["Si", 0.0, 0.0, 0.3544], ["Si", 0.1667, 0.3333, 0.3544], ["Si", 0.3333, 0.6667, 0.3544], ["Si", 0.3333, 0.1667, 0.3544], ["Si", 0.5, 0.5, 0.3544], ["Si", 0.6667, 0.8333, 0.3544], ["Si", 0.5, 1.0, 0.3544], ["Si", 0.6667, 0.3333, 0.3544], ["Si", 0.8333, 0.6667, 0.3544], ["Si", 0.8333, 0.1667, 0.3544], ["C", 0.1667, 0.6667, 0.3415], ["C", 0.3333, 0.0, 0.3415], ["C", 0.1667, 0.1667, 0.3415], ["C", 0.3333, 0.5, 0.3415], ["C", 0.5, 0.8333, 0.3415], ["C", 0.5, 0.3333, 0.3415], ["C", 0.6667, 0.6667, 0.3415], ["C", 0.8333, 0.0, 0.3415], ["C", 0.6667, 0.1667, 0.3415], ["C", 0.8333, 0.5, 0.3415], ["C", 0.0, 0.8333, 0.3415], ["C", 0.0, 0.3333, 0.3415], ["H", 0.1667, 0.6667, 0.3196], ["H", 0.3333, 0.0, 0.3196], ["H", 0.1667, 0.1667, 0.3196], ["H", 0.3333, 0.5, 0.3196], ["H", 0.5, 0.8333, 0.3196], ["H", 0.5, 0.3333, 0.3196], ["H", 0.6667, 0.6667, 0.3196], ["H", 0.8333, 0.0, 0.3196], ["H", 0.6667, 0.1667, 0.3196], ["H", 0.8333, 0.5, 0.3196], ["H", 0.0, 0.8333, 0.3196], ["H", 0.0, 0.3333, 0.3196], ["Si", 0.993, 0.4957, 0.0002], ["Si", 0.1709, 0.837, 0.0006], ["Si", 0.0002, 0.9989, 0.0006], ["Si", 0.1661, 0.3334, 0.0002], ["Si", 0.3244, 0.6546, 0.998], ["Si", 0.3338, 0.1626, 0.0002], ["Si", 0.5032, 0.504, 0.0], ["Si", 0.672, 0.8352, 0.0009], ["Si", 0.4956, 0.9994, 0.0], ["Si", 0.6669, 0.332, 0.0006], ["Si", 0.8346, 0.6687, 0.0019], ["Si", 0.8323, 0.1709, 0.0005], ["C", 0.1638, 0.6646, 0.0113], ["C", 0.3337, 0.9998, 0.0147], ["C", 0.1668, 0.166, 0.0115], ["C", 0.334, 0.498, 0.0129], ["C", 0.4974, 0.8288, 0.0096], ["C", 0.4997, 0.3339, 0.0115], ["C", 0.6679, 0.668, 0.0138], ["C", 0.8355, 0.0046, 0.0128], ["C", 0.6636, 0.164, 0.0133], ["C", 0.8312, 0.501, 0.0134], ["C", 0.0025, 0.8345, 0.0134], ["C", 0.0007, 0.334, 0.0133], ["Si", 0.166, 0.6659, 0.051], ["Si", 0.3335, 0.0001, 0.0522], ["Si", 0.1664, 0.1662, 0.0513], ["Si", 0.3334, 0.4998, 0.0514], ["Si", 0.499, 0.8319, 0.0506], ["Si", 0.4999, 0.3332, 0.0511], ["Si", 0.6666, 0.6666, 0.052], ["Si", 0.834, 0.0014, 0.0516], ["Si", 0.6656, 0.1658, 0.0517], ["Si", 0.8329, 0.5003, 0.0518], ["Si", 0.0008, 0.8336, 0.0519], ["Si", 0.0002, 0.3335, 0.0517], ["C", 0.1667, 0.5, 0.0642], ["C", 0.3333, 0.8333, 0.0642], ["C", 0.1667, 1.0, 0.0642], ["C", 0.3333, 0.3333, 0.0642], ["C", 0.5, 0.6667, 0.0642], ["C", 0.5, 0.1667, 0.0642], ["C", 0.6667, 0.5, 0.0642], ["C", 0.8333, 0.8333, 0.0642], ["C", 0.6667, 1.0, 0.0642], ["C", 0.8333, 0.3333, 0.0642], ["C", 0.0, 0.6667, 0.0642], ["C", 0.0, 0.1667, 0.0642], ["Si", 0.1667, 0.5, 0.103], ["Si", 0.3333, 0.8333, 0.103], ["Si", 0.1667, 1.0, 0.103], ["Si", 0.3333, 0.3333, 0.103], ["Si", 0.5, 0.6667, 0.103], ["Si", 0.5, 0.1667, 0.103], ["Si", 0.6667, 0.5, 0.103], ["Si", 0.8333, 0.8333, 0.103], ["Si", 0.6667, 1.0, 0.103], ["Si", 0.8333, 0.3333, 0.103], ["Si", 0.0, 0.6667, 0.103], ["Si", 0.0, 0.1667, 0.103], ["C", 0.1667, 0.6667, 0.1159], ["C", 0.3333, 0.0, 0.1159], ["C", 0.1667, 0.1667, 0.1159], ["C", 0.3333, 0.5, 0.1159], ["C", 0.5, 0.8333, 0.1159], ["C", 0.5, 0.3333, 0.1159], ["C", 0.6667, 0.6667, 0.1159], ["C", 0.8333, 0.0, 0.1159], ["C", 0.6667, 0.1667, 0.1159], ["C", 0.8333, 0.5, 0.1159], ["C", 0.0, 0.8333, 0.1159], ["C", 0.0, 0.3333, 0.1159], ["Si", 0.1667, 0.6667, 0.1545], ["Si", 0.3333, 0.0, 0.1545], ["Si", 0.1667, 0.1667, 0.1545], ["Si", 0.3333, 0.5, 0.1545], ["Si", 0.5, 0.8333, 0.1545], ["Si", 0.5, 0.3333, 0.1545], ["Si", 0.6667, 0.6667, 0.1545], ["Si", 0.8333, 0.0, 0.1545], ["Si", 0.6667, 0.1667, 0.1545], ["Si", 0.8333, 0.5, 0.1545], ["Si", 0.0, 0.8333, 0.1545], ["Si", 0.0, 0.3333, 0.1545], ["C", 1.0, 0.5, 0.1672], ["C", 0.1667, 0.8333, 0.1672], ["C", 0.0, 0.0, 0.1672], ["C", 0.1667, 0.3333, 0.1672], ["C", 0.3333, 0.6667, 0.1672], ["C", 0.3333, 0.1667, 0.1672], ["C", 0.5, 0.5, 0.1672], ["C", 0.6667, 0.8333, 0.1672], ["C", 0.5, 1.0, 0.1672], ["C", 0.6667, 0.3333, 0.1672], ["C", 0.8333, 0.6667, 0.1672], ["C", 0.8333, 0.1667, 0.1672], ["Si", 1.0, 0.5, 0.2059], ["Si", 0.1667, 0.8333, 0.2059], ["Si", 0.0, 0.0, 0.2059], ["Si", 0.1667, 0.3333, 0.2059], ["Si", 0.3333, 0.6667, 0.2059], ["Si", 0.3333, 0.1667, 0.2059], ["Si", 0.5, 0.5, 0.2059], ["Si", 0.6667, 0.8333, 0.2059], ["Si", 0.5, 1.0, 0.2059], ["Si", 0.6667, 0.3333, 0.2059], ["Si", 0.8333, 0.6667, 0.2059], ["Si", 0.8333, 0.1667, 0.2059], ["C", 0.1667, 0.6667, 0.2188], ["C", 0.3333, 0.0, 0.2188], ["C", 0.1667, 0.1667, 0.2188], ["C", 0.3333, 0.5, 0.2188], ["C", 0.5, 0.8333, 0.2188], ["C", 0.5, 0.3333, 0.2188], ["C", 0.6667, 0.6667, 0.2188], ["C", 0.8333, 0.0, 0.2188], ["C", 0.6667, 0.1667, 0.2188], ["C", 0.8333, 0.5, 0.2188], ["C", 0.0, 0.8333, 0.2188], ["C", 0.0, 0.3333, 0.2188], ["H", 0.1667, 0.6667, 0.2407], ["H", 0.3333, 0.0, 0.2407], ["H", 0.1667, 0.1667, 0.2407], ["H", 0.3333, 0.5, 0.2407], ["H", 0.5, 0.8333, 0.2407], ["H", 0.5, 0.3333, 0.2407], ["H", 0.6667, 0.6667, 0.2407], ["H", 0.8333, 0.0, 0.2407], ["H", 0.6667, 0.1667, 0.2407], ["H", 0.8333, 0.5, 0.2407], ["H", 0.0, 0.8333, 0.2407], ["H", 0.0, 0.3333, 0.2407], ["O", 0.1667, 0.3374, 0.9666], ["O", 0.2367, 0.949, 0.7202], ["O", 0.6982, 0.3372, 0.5939], ["O", 0.6952, 0.8343, 0.5939], ["P", 0.8457, 0.8339, 0.9555], ["O", 0.4916, 0.4773, 0.5939], ["O", 0.1065, 0.6035, 0.6373], ["O", 0.9751, 0.9322, 0.833], ["P", 0.8223, 0.3288, 0.9526], ["P", 0.0248, 0.4735, 0.6538], ["P", 0.9298, 0.0155, 0.8528], ["O", 0.2251, 0.3595, 0.8515], ["O", 0.7787, 0.7711, 0.7824], ["Hf", 0.9238, 0.0308, 0.714], ["P", 0.4962, 0.4667, 0.6272], ["O", 0.8462, 0.6425, 0.891], ["O", 0.5414, 0.8036, 0.6612], ["O", 0.3474, 0.909, 0.6339], ["O", 0.9056, 0.3989, 0.7918], ["O", 0.6699, 0.7482, 0.8854], ["O", 0.3431, 0.4671, 0.6326], ["O", 0.7186, 0.8444, 0.9681], ["O", 0.4911, 0.7371, 0.8501], ["O", 0.6175, 0.2503, 0.678], ["P", 0.8322, 0.8367, 0.6064], ["O", 0.8114, 0.3239, 0.9234], ["O", 0.2939, 0.1903, 0.824], ["O", 0.62, 0.5608, 0.9204], ["O", 0.9707, 0.4752, 0.5917], ["O", 0.4686, 0.0013, 0.9668], ["O", 0.1964, 0.1654, 0.7121], ["O", 0.2798, 0.2688, 0.7607], ["P", 0.3135, 0.3356, 0.8213], ["O", 0.8344, 0.2032, 0.5939], ["O", 0.078, 0.3551, 0.6432], ["O", 0.0325, 0.4262, 0.8372], ["O", 0.4787, 0.9788, 0.5913], ["O", 0.9184, 0.5791, 0.8274], ["O", 0.5558, 0.9387, 0.7052], ["P", 0.0921, 0.3239, 0.8339], ["O", 0.4457, 0.2146, 0.7187], ["O", 0.9148, 0.7082, 0.6678], ["P", 0.6028, 0.2697, 0.7069], ["P", 0.6712, 0.5086, 0.7442], ["O", 0.8357, 0.8221, 0.925], ["O", 0.6541, 0.1841, 0.7266], ["O", 0.814, 0.6587, 0.7394], ["O", 0.4584, 0.6745, 0.7073], ["O", 0.9634, 0.1647, 0.8389], ["O", 0.6878, 0.33, 0.9674], ["O", 0.9868, 0.4453, 0.6823], ["O", 0.7039, 0.6899, 0.8376], ["O", 0.5237, 0.5255, 0.9668], ["O", 0.1962, 0.8639, 0.9673], ["P", 0.6984, 0.071, 0.7175], ["O", 0.9663, 0.9729, 0.5931], ["O", 0.1973, 0.8345, 0.5918], ["O", 0.6887, 0.4279, 0.7182], ["P", 0.8921, 0.7863, 0.7613], ["O", 0.9834, 0.9715, 0.966], ["Hf", 0.8823, 0.7355, 0.8156], ["P", 0.2925, 0.0894, 0.7075], ["O", 0.8278, 0.1951, 0.9671], ["O", 0.3212, 0.1308, 0.5938], ["O", 0.0995, 0.9214, 0.6387], ["O", 0.7556, 0.9389, 0.8493], ["O", 0.8419, 0.6966, 0.9677], ["O", 0.1733, 0.1939, 0.6334], ["P", 0.4425, 0.5211, 0.7105], ["O", 0.7562, 0.3095, 0.8358], ["O", 0.6529, 0.4426, 0.7708], ["O", 0.1611, 0.3256, 0.8059], ["O", 0.3406, 0.7125, 0.5957], ["O", 0.6242, 0.5963, 0.6363], ["O", 0.7251, 0.8396, 0.6998], ["P", 0.1891, 0.3372, 0.627], ["O", 0.0431, 0.2281, 0.7351], ["O", 0.464, 0.4544, 0.6863], ["O", 0.8518, 0.361, 0.6357], ["P", 0.5788, 0.814, 0.69], ["O", 0.5235, 0.7251, 0.9355], ["P", 0.7482, 0.6867, 0.9014], ["O", 0.1124, 0.4586, 0.9256], ["P", 0.8382, 0.3437, 0.6055], ["O", 0.9909, 0.9763, 0.6785], ["O", 0.4635, 0.3153, 0.6336], ["O", 0.2849, 0.6048, 0.9654], ["P", 0.8853, 0.4206, 0.821], ["O", 0.1584, 0.3431, 0.5953], ["P", 0.2167, 0.4668, 0.9451], ["O", 0.837, 0.7027, 0.5939], ["O", 0.2841, 0.4339, 0.7225], ["O", 0.5457, 0.5405, 0.7355], ["P", 0.9718, 0.8567, 0.6592], ["O", 0.3483, 0.4589, 0.9305], ["O", 0.8151, 0.1282, 0.6954], ["O", 0.3285, 0.9984, 0.9232], ["O", 0.3118, 0.0983, 0.6762], ["Hf", 0.3001, 0.0955, 0.6368], ["P", 0.3319, 0.9998, 0.9525], ["P", 0.2025, 0.2767, 0.7371], ["O", 0.9751, 0.0262, 0.8812], ["P", 0.5067, 0.582, 0.9375], ["O", 0.4425, 0.4733, 0.815], ["P", 0.3388, 0.8532, 0.606], ["P", 0.6399, 0.772, 0.8519], ["O", 0.8419, 0.8578, 0.6364], ["O", 0.3318, 0.136, 0.9669], ["O", 0.0004, 0.7692, 0.7789], ["O", 0.7568, 0.0242, 0.7408], ["O", 0.9564, 0.4662, 0.9673], ["O", 0.9554, 0.9197, 0.7435]]}, "definitions": "The barrier for holes is the channel's valence edge less the insulator's, and that for electrons is the insulator's conduction edge less the channel's. By our own rule, the glass's valence edge passes over one filled level for every 20 anions, which in oxides usually puts it 0.2 to 0.7 eV under the highest, and with nitrogen can put it further. Its conduction edge passes over up to as many empty levels that are spread over fewer than ten atoms.", "run_times": ["r²SCAN and HSE06 on the channel's crystal (8 atoms): 8 s on 16 vCPUs (Intel Xeon).", "melt, quench and vibrations of the glass with PET-MAD, 6 runs (107 atoms): 2,508 to 2,619 s each on 4 vCPUs (AMD EPYC).", "r²SCAN relaxation of the glass in the DFT code, 6 runs (107 atoms): 429 to 899 s each on 16 vCPUs (AMD EPYC, Intel Xeon).", "levels of the glass in the DFT code, once with HSE06 and twice with dielectric-dependent PBE0, 6 runs (107 atoms): 278 to 500 s each on 16 vCPUs (AMD EPYC, Intel Xeon).", "melt and quench of the insulator on the channel with PET-MAD, 10 runs (280 atoms): 971 to 2,320 s each on 16 vCPUs (AMD EPYC).", "r²SCAN relaxation of the stack in the DFT code, 10 runs (376 atoms): 467 to 930 s each on 16 vCPUs (Intel Xeon)."]}